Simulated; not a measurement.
{"formula": "TlCo2SbCl8", "space_group": "C2/m", "property": "relaxed structure and formation energy", "method": {"name": "r²SCAN+U+rVV10 (U = 2.3 eV on Co)", "program": "our DFT code", "known_error": "On oxides and halides with a U in our tests, it missed measured formation enthalpies by 0.03 eV per atom and volumes by 2% on average. Its competing phases and elements may have used any of our builds. Put on one zero, their energies agreed within 0.13 meV per atom in nine of ten, but about one magnetic run in fifty ended in another state."}, "notes": ["A learned potential took the relaxation's first steps, and DFT finished it. No distortion of lower symmetry was looked for, except any that an order of spins or orbitals brings, so the crystal may be unstable against one.", "The values with spin–orbit coupling rest on a further run, with no atom moved and the spins started along c. All the others leave it out. In our tests on six compounds, our DFT code and VASP differed by 0.01 eV per atom on average in the coupling's effect on the formation energy.", "The hull is built from a list of measured and predicted phases of these elements, in the same method. Most of those were relaxed by a learned potential and then loosely by DFT, which in a few left the potential's cell as it was.", "The energies of the metals with a U, and of O₂, F₂ and Cl₂, each have a shift that is fitted to measured formation enthalpies.", "A label such as Cl1 counts that element's sites, in the structure's order.", "The formation energy is relative to hcp Tl, Co's fitted energy, rhombohedral Sb and Cl₂'s fitted energy.", "Our list of phases has no other structure of this formula, so none was compared.", "In our tests on five chlorides and bromides, the gap in r²SCAN with a U was up to 1.5 eV too narrow.", "r²SCAN+U+rVV10 can choose the wrong magnetic order, or give one to a crystal that really has none."], "caution": "Some of these results are doubtful; see the notes after them.", "structure": {"cell": {"a": 10.054, "b": 7.24, "c": 9.2, "beta": 98.76}, "sites": [["Tl", "2a", 0, 0, 0], ["Co", "4i", 0.3951, 0, 0.7269], ["Sb", "2c", 0, 0, 0.5], ["Cl", "4i", 0.2618, 0, 0.4999], ["Cl", "4i", 0.3137, 0, 0.9365], ["Cl", "8j", 0.0358, 0.2494, 0.7172]], "relaxed_in": "r²SCAN+U+rVV10 (U = 2.3 eV on Co)", "before_relaxation": {"source": "a calculated one from the Alexandria database", "space_group": "C2/m", "cell": {"a": 10.578, "b": 7.366, "c": 9.603, "beta": 93.78}, "sites": [["Tl", "2a", 0, 0, 0], ["Co", "4i", 0.3769, 0, 0.7137], ["Sb", "2c", 0, 0, 0.5], ["Cl", "4i", 0.2519, 0, 0.5118], ["Cl", "4i", 0.293, 0, 0.9154], ["Cl", "8j", 0.0066, 0.2524, 0.7056]]}}, "values": {"formation_energy_eV_per_atom": -0.968, "energy_above_hull_meV_per_atom": 101, "band_gap_eV": 2.77, "gap_is_direct": true, "least_direct_gap_eV": 2.77, "density_g_per_cm3": 3.65, "volume_Å3_per_atom": 27.58, "magnetic_order": "antiferromagnetic", "kind_of_order_is_decided_in_this_method": true, "net_moment_μB_per_formula_unit": 0.0, "formation_energy_with_spin_orbit_eV_per_atom": -0.949, "band_gap_with_spin_orbit_eV": 2.73, "dimensions_of_bonding": 3, "is_polar": false, "nearest_neighbours_Å": {"Co–Cl": 2.21, "Sb–Cl": 2.63, "Tl–Cl": 3.23}, "neighbours": {"Tl": "6 Cl (4 at 3.23 and 2 at 3.29 Å)", "Co": "4 Cl (1 at 2.21, 1 at 2.30 and 2 at 2.31 Å) [CoCl₄ tetrahedron, angles 103 to 123°]", "Sb": "6 Cl (2 at 2.63 and 4 at 2.68 Å) [SbCl₆ octahedron, angles 85 to 95°]", "Cl1": "1 Co at 2.30 Å and 1 Sb at 2.63 Å (Co–Cl–Sb 116°)", "Cl2": "1 Co at 2.21 Å and 1 Tl at 3.29 Å (Co–Cl–Tl 130°)", "Cl3": "1 Co at 2.31 Å, 1 Sb at 2.68 Å (Co–Cl–Sb 123°) and 1 Tl at 3.23 Å"}, "lowest_mixture_of_other_formulas": [{"formula": "CoCl2", "space_group": "R-3m", "share_of_atoms": 0.5, "formation_energy_eV_per_atom": -1.06, "structure_is_from": "the Materials Project"}, {"formula": "Tl2SbCl5", "space_group": "P2_1/c", "share_of_atoms": 0.333, "formation_energy_eV_per_atom": -1.111, "structure_is_by_analogy": true}, {"formula": "SbCl3", "space_group": "Pnma", "share_of_atoms": 0.167, "formation_energy_eV_per_atom": -1.015, "structure_is_from": "the Materials Project"}], "energy_above_that_mixture_meV_per_atom": 101}, "notes_on_the_results": {"notes": ["Through its 6 Cl, Tl shares edges with 2 Sb, and corners with 6 Co. Through its 4 Cl, Co shares corners with 3 Tl and 3 Sb. Through its 6 Cl, Sb shares edges with 2 Tl, and corners with 6 Co.", "Occupations of the d shells' natural orbitals, out of 1 for each spin, with U = 2.3 eV on Co: Co, majority 1.00 × 3, 0.99 × 2 and minority 0.99 × 2, 0.13, 0.10 × 2.", "The electrons with a U may settle in several states, and this is the lowest that a search found in this cell.", "The band gap is direct, at the zone-boundary point k = (1, 0, 0). The valence bands are as high at a point near k = (0.05, 0.48, −0.5), to within 0.01 eV. The conduction bands are as low at a point near k = (0.75, 0, 0.02), to within 0.01 eV. Here k is in the reciprocal axes of the conventional cell."]}, "run_times": {"relaxation_and_ground_state": ["The learned potential PET-OMat, first guess at the structure, which DFT may not use (12 atoms): 8 s on 4 vCPUs (AMD EPYC).", "Our DFT code, r²SCAN+U+rVV10 single point, 10 runs (12 atoms): from 10 s (30 k-points, light settings) to 31 s (30 k-points, spin-polarised) on 4 vCPUs (Intel Xeon), summing to 3.1 min.", "Our DFT code, r²SCAN+U+rVV10 single point, 17 runs (spin-polarised, light settings): from 9 s (24 atoms, 15 k-points) to 31 s (24 atoms, 18 k-points) on 16 vCPUs (Intel Xeon), summing to 4.3 min.", "Our DFT code, r²SCAN+U+rVV10 search for the lowest filling of the orbitals, 2 runs (12 atoms, 9 k-points, spin-polarised, light settings): 44 s to 1.9 min each on 4 vCPUs (Intel Xeon).", "Our DFT code, r²SCAN+U+rVV10 relaxation, 4 runs (12 atoms, spin-polarised): from 11 s (30 k-points, 2 steps) to 23 s (120 k-points, 2 steps) on 16 vCPUs (Intel Xeon), summing to 67 s.", "Our DFT code, r²SCAN+U+rVV10 single point with band energies, 4 runs (12 atoms, spin-polarised): from 10 s (24 k-points, bands at 12 k-points) to 27 s (120 k-points, bands at 77 k-points) on 16 vCPUs, summing to 85 s.", "Our DFT code, r²SCAN+U+rVV10+SOC single point with band energies (12 atoms, 24 k-points, bands at 12 k-points): 34 s on 16 vCPUs (Intel Xeon).", "Together these used 2.4 vCPU-hours."]}}